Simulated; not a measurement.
{"formula": "Fe3NiRh4", "space_group": "Pmmm", "property": "relaxed structure and formation energy", "method": {"name": "r²SCAN", "program": "dft", "known_error": "On magnetic metals in our tests, it missed measured formation enthalpies by 0.08 eV per atom and volumes by 2% on average. Its competing phases and elements may have used any of our builds. Put on one zero, their energies agreed within 0.13 meV per atom in nine of ten, but about one magnetic run in fifty ended in another state."}, "notes": ["The hull is built from a list of measured and predicted phases of these elements, in the same method. Most of those were relaxed by a learned potential and then loosely by DFT, which in a few left the potential's cell as it was.", "In our tests the cohesive energies of 22 transition metals missed by 0.4 eV per atom on average, and a compound carries its elements' errors in proportion.", "The states at the Fermi level are averaged over about 0.1 eV.", "A label such as Fe1 counts that element's sites, in the structure's order.", "The formation energy is relative to ferromagnetic bcc Fe, ferromagnetic fcc Ni and fcc Rh.", "Our list of phases has no other structure of this formula, so none was compared.", "r²SCAN puts the magnetic metals Cr, Fe and Co too low in energy beside many of their compounds, so one that has been made can seem unstable, most of all where that element is among its competing phases. In our tests, the formation energies of CoSb, Co₂P, Zr₂Co, HfCo₂, FeGe, FeSi and Cr₃Si lay about 0.1 to 0.2 eV per atom above measured ones, but those of Pt's alloys with Cr or Fe (CrPt₃, FePt, FePt₃ and Fe₃Pt) lay about as far below.", "The calculation leaves out spin–orbit coupling, which is strong on Rh, and can change or remove the moments, and with them the order and any gap.", "r²SCAN can give a metal moments that are too large, or that the real one lacks, and can choose the wrong order."], "structure": {"cell": {"a": 3.013, "b": 4.191, "c": 8.358}, "sites": [["Fe", "1a", 0, 0, 0], ["Fe", "2r", 0, 0.5, 0.2571], ["Ni", "1c", 0, 0, 0.5], ["Rh", "1f", 0.5, 0.5, 0], ["Rh", "1h", 0.5, 0.5, 0.5], ["Rh", "2s", 0.5, 0, 0.2478]], "relaxed_in": "r²SCAN", "before_relaxation": {"source": "a calculated one from the Alexandria database", "space_group": "Pmmm", "cell": {"a": 3.038, "b": 4.228, "c": 8.419}, "sites": [["Fe", "1a", 0, 0, 0], ["Fe", "2r", 0, 0.5, 0.257], ["Ni", "1c", 0, 0, 0.5], ["Rh", "1f", 0.5, 0.5, 0], ["Rh", "1h", 0.5, 0.5, 0.5], ["Rh", "2s", 0.5, 0, 0.2475]]}}, "values": {"formation_energy_eV_per_atom": -0.171, "energy_above_hull_meV_per_atom": 11, "cohesive_energy_eV_per_atom": 5.22, "band_gap_eV": 0.0, "states_at_fermi_level_per_eV_per_atom": 0.63, "unenhanced_sommerfeld_coefficient_mJ_per_K2_per_mol_of_atoms": 1.47, "density_g_per_cm3": 10.03, "volume_Å3_per_atom": 13.2, "magnetic_order": "ferromagnetic", "kind_of_order_is_decided_in_this_method": true, "net_moment_μB_per_formula_unit": 15.1, "dimensions_of_bonding": 3, "is_polar": false, "nearest_neighbours_Å": {"Fe–Rh": 2.53, "Ni–Rh": 2.58}, "neighbours": {"Fe1": "8 Rh (4 at 2.56 and 4 at 2.58 Å) and 6 Fe (4 at 3.00 and 2 at 3.01 Å)", "Fe2": "8 Rh (2 at 2.53, 4 at 2.58 and 2 at 2.62 Å), 2 Ni at 2.92 Å and 4 Fe (2 at 3.00 and 2 at 3.01 Å)", "Ni": "8 Rh (4 at 2.58 and 4 at 2.59 Å), 4 Fe at 2.92 Å and 2 Ni at 3.01 Å", "Rh1": "8 Fe (4 at 2.58 and 4 at 2.62 Å) and 6 Rh (4 at 2.95 and 2 at 3.01 Å)", "Rh2": "4 Fe at 2.53 Å, 4 Ni at 2.58 Å and 6 Rh (4 at 2.97 and 2 at 3.01 Å)", "Rh3": "6 Fe (2 at 2.56 and 4 at 2.58 Å), 2 Ni at 2.59 Å and 6 Rh (2 at 2.95, 2 at 2.97 and 2 at 3.01 Å)"}, "lowest_mixture_of_other_formulas": [{"formula": "FeRh", "space_group": "Pm-3m", "share_of_atoms": 0.583, "formation_energy_eV_per_atom": -0.235, "structure_is_from": "the Materials Project"}, {"formula": "FeNi2Rh", "space_group": "P4/mmm", "share_of_atoms": 0.25, "formation_energy_eV_per_atom": -0.135, "structure_is_from": "Alexandria"}, {"formula": "FeRh7", "space_group": "Fm-3m", "share_of_atoms": 0.167, "formation_energy_eV_per_atom": -0.065, "structure_is_from": "Alexandria"}], "energy_above_that_mixture_meV_per_atom": 11}, "notes_on_the_results": {"notes": ["DFT reaches this structure both by itself and after a learned potential has taken the relaxation's first steps. No distortion of lower symmetry was looked for, except any that an order of spins or orbitals brings, so the crystal may be unstable against one."]}, "run_times": {"relaxation_and_ground_state": ["The learned potential PET-OMat, first guess at the structure, which DFT may not use (8 atoms): 8 s on 4 vCPUs (Intel Xeon).", "r²SCAN single point, 10 runs (8 atoms): from 14 s (80 k-points, spin-polarised) to 38 s (420 k-points, spin-polarised, light settings) on 4 vCPUs (Intel Xeon), summing to 4.1 min.", "r²SCAN single point, 18 runs (spin-polarised): from 9 s (16 atoms, 220 k-points, light settings) to 88 s (32 atoms, 120 k-points, light settings) on 16 vCPUs, summing to 11 min.", "r²SCAN relaxation, 9 runs (spin-polarised): from 8 s (8 atoms, 378 k-points, 4 steps) to 2.3 min (16 atoms, 384 k-points, 9 steps) on 16 vCPUs, summing to 6.3 min.", "r²SCAN single point with band energies (8 atoms, 800 k-points, bands at 366 k-points, spin-polarised): 20 s on 16 vCPUs (AMD EPYC).", "Together these used 5.0 vCPU-hours."]}}